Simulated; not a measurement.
{"formula": "SrUO2N", "space_group": "I4/mcm", "property": "magnetic ground state among collinear orders", "method": {"name": "r²SCAN", "program": "dft", "known_error": "On compounds of Ce, Yb and the actinides in our tests, it told rightly whether a magnet has a net moment or is an antiferromagnet in 29 of 41, and gave moments to 30 of 43 that have no magnetic order. Its competing phases and elements may have used any of our builds. Put on one zero, their energies agreed within 0.13 meV per atom in nine of ten, but about one magnetic run in fifty ended in another state."}, "notes": ["The moments are spins alone, and a site's is that within a sphere whose radius is about 0.4 of its atom's shortest bond.", "The values with spin–orbit coupling rest on a further run, with no atom moved and the spins started along c. All the others leave it out. A small change in an actinide's spin doesn't show that the coupling matters little.", "A partly filled 5f shell has several states in r²SCAN, and a calculation can end in one that is up to 0.1 eV per atom above the lowest, with another gap and another ranking of the magnetic orders.", "The moments on uranium are the spins alone, without the orbital moment, which opposes the spin and is usually as large or larger. The real moments on uranium, and their order, may be quite different, or they may vanish.", "The fillings of the 5f orbitals in these states weren't compared, so some of the difference between them may not be a coupling of the spins.", "r²SCAN puts the filled 5f levels of uranium too high and the empty ones too low, so the real gap may be much wider than r²SCAN's, as it was by 1.5 to 2 eV in our tests of three dioxides.", "With spin–orbit coupling a gap in r²SCAN is usually too narrow, so it needn't be nearer the real one than the gap without."], "caution": "Some of these results are doubtful; see the notes after them.", "structure": {"cell": {"a": 6.018, "c": 8.555}, "sites": [["Sr", "4b", 0, 0.5, 0.25], ["U", "4c", 0, 0, 0], ["O", "8h", 0.1764, 0.6764, 0], ["N", "4a", 0, 0, 0.25]], "relaxed_in": "r²SCAN", "starting_structure": "a calculated one from the Alexandria database"}, "values": {"magnetic_order": "antiferromagnetic", "kind_of_order_is_decided_in_this_method": true, "net_moment_μB_per_formula_unit": 0.0, "site_moments_μB": {"U": [0.94, -0.94]}, "with_spin_orbit": {"sizes_of_spin_moments_μB": {"U": 0.87}}, "without_it_on_the_same_k_points": {"sizes_of_spin_moments_μB": {"U": 0.94}}, "list_of_orders": [{"order": "the ground state's order (spins opposed in all of the U–U pairs at 4.26 Å and all at 4.28 Å)", "energy_meV_per_magnetic_atom": -22}, {"order": "spins opposed in half of the U–U pairs at 4.26 Å and all at 4.28 Å", "energy_meV_per_magnetic_atom": -20}, {"order": "spins opposed in none of the U–U pairs at 4.26 Å and all at 4.28 Å", "energy_meV_per_magnetic_atom": -18.3}, {"order": "spins opposed in half of the U–U pairs at 4.26 Å and half at 4.28 Å", "energy_meV_per_magnetic_atom": -10.0}, {"order": "parallel spins", "energy_meV_per_magnetic_atom": 0}]}, "ground_state": {"method": "r²SCAN", "program": "dft", "energy_above_hull_meV_per_atom": 0}, "notes_on_the_results": {"notes": ["By their coarse meshes of k-points, the list's energies can be several meV off.", "Spins are opposed in all of the U–U pairs at 4.26 Å and in all at 4.28 Å. The spins form alternating (101) layers, 2.5 Å apart. The pairs that O or N bridges at over 140° are U–O–U at 4.26 Å (147°), all opposed; and U–N–U at 4.28 Å (180°), all opposed.", "This is the lowest state found from eight collinear starts. The list's distances and energies, per U, are from rougher runs with fewer k-points, on the structure relaxed from parallel spins. With the full k-points, and relaxed only where that promised a gain, this state lies 22 meV per U below parallel spins. Relaxing this order promised next to no gain, so its structure is the one to which the parallel start relaxed. The list leaves out further states, from −3.5 up."]}}